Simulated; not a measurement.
{"formula": "KMgPuBr6", "space_group": "P-31c", "property": "relaxed structure and formation energy", "method": {"name": "r²SCAN+U (U = 1 eV on Pu)", "program": "dft", "known_error": "On 18 oxides and halides of Np and Pu in our tests, each left out of the fit of its elements' energies, it missed measured formation enthalpies by 0.04 eV per atom on average, but, partly against estimated enthalpies, it put some halides 0.05 to 0.27 too low."}, "notes": ["A learned potential took the relaxation's first steps, and DFT finished it. No distortion of lower symmetry was looked for, except any that an order of spins or orbitals brings, so the crystal may be unstable against one.", "The values with spin–orbit coupling rest on a further run, with no atom moved and the spins started along c. All the others leave it out.", "The hull is built from a list of measured and predicted phases of these elements, in the same method. Most of those were relaxed by a learned potential and then loosely by DFT, which in a few left the potential's cell as it was.", "The energies of the metals with a U, and of O₂, F₂ and Cl₂, each have a shift that is fitted to measured formation enthalpies.", "The density takes Pu's mass number as 244.", "The formation energy is relative to bcc K, hcp Mg, Pu's fitted energy and solid Br₂.", "Our list of phases has no other structure of this formula, so none was compared.", "The moments on plutonium are the spins alone, without the orbital moment, which opposes the spin and is usually as large or larger. The real moments on plutonium, and their order, may be quite different, or they may vanish. With five 5f electrons plutonium's real moment is about 1 μB at most, and with six it is zero, so a larger spin here doesn't mean a larger real moment.", "Plutonium has no stable isotope, so this crystal is radioactive.", "The formation energy isn't corrected for spin–orbit coupling.", "In our tests on NpO₂ and PuO₂, the gap in r²SCAN+U was 0.9 to 1.4 eV too narrow (against the measured gaps in McCleskey et al., J. Appl. Phys. 113, 013515, 2013).", "With spin–orbit coupling a gap in r²SCAN+U is usually too narrow, so it needn't be nearer the real one than the gap without.", "r²SCAN+U can choose the wrong magnetic order, or give one to a crystal that really has none."], "caution": "Some of these results are doubtful; see the notes after them.", "structure": {"cell": {"a": 7.239, "c": 14.138}, "sites": [["K", "2b", 0, 0, 0], ["Mg", "2c", "1/3", "2/3", 0.25], ["Pu", "2d", "2/3", "1/3", 0.25], ["Br", "12i", 0.0209, 0.3762, 0.1387]], "relaxed_in": "r²SCAN+U (U = 1 eV on Pu)", "before_relaxation": {"source": "a calculated one from the Alexandria database", "space_group": "P-31c", "cell": {"a": 7.291, "c": 14.439}, "sites": [["K", "2b", 0, 0, 0], ["Mg", "2c", "1/3", "2/3", 0.25], ["Pu", "2d", "2/3", "1/3", 0.25], ["Br", "12i", 0.0189, 0.3773, 0.1411]]}}, "values": {"formation_energy_eV_per_atom": -1.897, "energy_above_hull_meV_per_atom": 21, "band_gap_eV": 1.97, "gap_is_direct": false, "least_direct_gap_eV": 1.98, "density_g_per_cm3": 4.07, "volume_Å3_per_atom": 35.64, "magnetic_order": "ferromagnetic", "kind_of_order_is_decided_in_this_method": false, "net_moment_μB_per_formula_unit": 5.0, "band_gap_with_spin_orbit_eV": 1.84, "dimensions_of_bonding": 3, "is_polar": false, "nearest_neighbours_Å": {"Mg–Br": 2.69, "Pu–Br": 2.89, "K–Br": 3.3}, "neighbours": {"K": "6 Br at 3.30 Å [KBr₆ octahedron]", "Mg": "6 Br at 2.69 Å [MgBr₆ octahedron, angles 87 to 95°]", "Pu": "6 Br at 2.89 Å [PuBr₆ octahedron, angles 80 to 95°]", "Br": "1 Mg at 2.69 Å, 1 Pu at 2.89 Å and 1 K at 3.30 Å"}, "lowest_mixture_of_other_formulas": [{"formula": "K2PuBr5", "space_group": "Pnma", "share_of_atoms": 0.444, "formation_energy_eV_per_atom": -2.038, "structure_is_by_analogy": true}, {"formula": "MgBr2", "space_group": "P-3m1", "share_of_atoms": 0.333, "formation_energy_eV_per_atom": -1.716, "structure_is_from": "the Materials Project"}, {"formula": "PuBr3", "space_group": "C2/m", "share_of_atoms": 0.222, "formation_energy_eV_per_atom": -1.983, "structure_is_from": "the Materials Project"}], "energy_above_that_mixture_meV_per_atom": 21}, "notes_on_the_results": {"notes": ["Through its 6 Br, Mg shares edges with 3 Pu. Through its 6 Br, Pu shares edges with 3 Mg. That count leaves out K.", "The magnetic order is undecided, since the lowest states are too close to rank with confidence. The spins lie 7.2 Å or more apart and hardly couple, so they would be paramagnetic at all but the lowest temperatures.", "An order of the f orbitals shifts atoms by up to 0.02 Å, which is averaged out in the structure that is given.", "Occupations of the f shells' natural orbitals, out of 1 for each spin, with U = 1 eV on Pu: Pu, majority 1.00 × 3, 0.99 × 2, 0.08, 0.06 and minority 0.04 × 2, 0.03, 0.01 × 3, 0.00. These 5f orbitals are found without spin–orbit coupling, which would mix them, so the real states are combinations of them.", "The electrons with a U may settle in several states, and this is the lowest that a search found in this cell. The orbitals with a U have less symmetry than the starting structure, and the atoms were free to follow.", "The band gap is indirect, from Γ to M. Both edges of the gap belong to the majority spin. The least direct gap within one spin lies at M."]}, "run_times": {"relaxation_and_ground_state": ["The learned potential PET-OMat, first guess at the structure, which DFT may not use (18 atoms): 15 s on 4 vCPUs (AMD EPYC).", "r²SCAN+U single point, 10 runs (18 atoms, spin-polarised): from 47 s (8 k-points, light settings) to 9.6 min (32 k-points) on 4 vCPUs (Intel Xeon), summing to 33 min.", "r²SCAN+U single point, 11 runs (spin-polarised): from 17 s (36 atoms, 8 k-points, light settings) to 6.7 min (18 atoms, 32 k-points) on 16 vCPUs (Intel Xeon), summing to 15 min.", "r²SCAN+U search for the lowest filling of the orbitals, 3 runs (18 atoms, 4 k-points, spin-polarised, light settings): 49 s to 10 min each on 4 vCPUs (Intel Xeon), summing to 16 min.", "r²SCAN+U single point, with its SCF unconverged (18 atoms, 32 k-points, spin-polarised): 16 min on 4 vCPUs (Intel Xeon).", "r²SCAN+U relaxation, 5 runs (18 atoms, spin-polarised): from 70 s (16 k-points, 2 steps) to 16 min (16 k-points, 13 steps) on 16 vCPUs (Intel Xeon), summing to 33 min.", "r²SCAN+U single point with band energies, 3 runs (18 atoms, spin-polarised): from 38 s (12 k-points, bands at 10 k-points) to 1.8 min (60 k-points, bands at 32 k-points) on 16 vCPUs (Intel Xeon), summing to 3.8 min.", "r²SCAN+U+SOC single point with band energies, 2 runs (18 atoms, 12 k-points): 4.8 min (bands at 10 k-points) and 44 min (with a search for the band edges over many further k-points) on 16 vCPUs (Intel Xeon).", "Together these used 31 vCPU-hours."]}}